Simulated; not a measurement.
{"formula": "Na2CoCl2F2", "space_group": "C2/m", "property": "band gap", "method": {"name": "HSE06, without phonons or spin–orbit coupling", "program": "dft", "known_error": "In our tests on 44 magnetic insulators of 3d metals, HSE06 missed the measured gap, mostly an edge of absorption, by 0.7 eV on average, and was usually too wide."}, "notes": ["Excitations within a partly filled d shell can absorb light far below this gap.", "Coordinates of k are in the reciprocal axes of the conventional cell.", "The remaining notes are on the crystal's structure and ground state.", "r²SCAN+U can choose the wrong magnetic order, or give one to a crystal that really has none."], "caution": "The crystal's structure or ground state is in some doubt; see the notes after the results.", "values": {"band_gap_eV": 4.7, "gap_type": "direct", "valence_top_at": "zone-boundary point k = (0.5, 0.5, 0)", "conduction_bottom_at": "zone-boundary point k = (0.5, 0.5, 0)", "least_direct_gap_eV": 4.7, "sizes_of_the_largest_moments_within_atomic_spheres_μB": {"Co": 2.57}}, "structure": {"cell": {"a": 11.842, "b": 3.647, "c": 6.403, "beta": 119.66}, "sites": [["Na", "4i", 0.2108, 0, 0.6756], ["Co", "2a", 0, 0, 0], ["Cl", "4i", 0.4232, 0, 0.1682], ["F", "4i", 0.1707, 0, 0.2938]], "relaxed_in": "r²SCAN+U (U = 2.3 eV on Co)", "starting_structure": "a calculated one from the Alexandria database"}, "ground_state": {"method": "r²SCAN+U", "program": "dft", "energy_above_hull_meV_per_atom": 21, "band_gap_eV": 3.6, "magnetic_order": "ferromagnetic", "kind_of_order_is_decided_in_this_method": false}, "notes_on_the_results": {"notes": ["Both edges belong to the minority spin.", "The remaining notes are on the crystal's structure and ground state.", "The magnetic order is undecided, since the lowest states are too close to rank with confidence."]}, "run_times": {"this_property": ["HSE06 single point with band energies (7 atoms, 45 k-points, bands at 7 k-points, spin-polarised): 20 s on 16 vCPUs (Intel Xeon)."]}}